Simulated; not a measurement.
{"material": "monolayer PdSe₂ on Ta(110)", "family": "contacts to monolayer semiconductors", "design": {"channel": "PdSe2", "contact": "Ta", "face": null}, "system": "monolayer PdSe₂ on Ta(110)", "channel": "PdSe₂", "contact": "Ta", "contact_structure": "bcc", "contact_face": "(110)", "method": "One unstrained sheet on a slab of the contact, relaxed in r²SCAN+rVV10 by our DFT code, with 0.1 eV of Gaussian smearing, from a structure that the learned potential PET-MAD had chosen and relaxed. The free sheet's HSE06 band edges, with spin–orbit shifts from r²SCAN in VASP, are placed by the electrostatic potential at the sheet's innermost atoms. The values are the cells' weighted mean.", "check_against_measurements": {"summary": "Against published spectra of 18 monolayers on clean conductors (such as those of Bruix et al.), hole barriers were 0.20 eV off (root mean square, and 0.64 at worst), and the change from one channel to another 0.13 eV off, while three monolayer transistors' electron barriers (Xing et al. and Liu et al.) were 0.16 to 0.63 eV under the calculated ones. The change from one contact to another is much less sure: in those spectra it was 0.23 eV off, no better than predicting no change (0.20), and in devices, mostly of thicker flakes that were calculated as one sheet, it was 0.34 eV off against 0.42, a gain that rests on one laboratory's series, with only 5 of 14 large calculated changes measured at half their size or more. One more measured contact gave no result, as its relaxation didn't settle. A later comparison, with one spectrum each of MoSSe, WSSe, PtTe₂, phosphorene, arsenene and PbI₂ (such as that of Sakano et al.), was worse: their hole barriers were 0.38 eV off (0.73 for phosphorene), and a change of channel 0.41 eV, against 0.73 for predicting none. Beyond those, only the dichalcogenides of Mo and W, PtSe₂, InSe and GaSe were compared. The other properties, the metallic compounds and most of the other contacts weren't.", "properties": {"electron barrier": {"bar": "missed, with an error of 0.23 eV in a change of contact in spectra, against 0.20 for predicting no change, though it met the bar in devices and, over all the spectra, for a change of channel", "least_change_taken_as_resolved": "0.45 eV"}, "hole barrier": {"bar": "missed, with an error of 0.23 eV in a change of contact in spectra, against 0.20 for predicting no change, though it met the bar in devices and, over all the spectra, for a change of channel", "least_change_taken_as_resolved": "0.45 eV"}}, "failed": {"a barrier's change between two contacts, against spectra": "an error in a change of 0.23 eV, against a bar of 0.40 and 0.20 for predicting no change, though it beat that against devices"}}, "limits": "This is an ideal, clean and static contact to an undoped sheet, unlike a metal that is evaporated straight onto one. The free sheet's edges are moved rigidly, which leaves out the contact's screening of the gap and the mixing of their states. Barriers read from transistors can be far lower. Only pure Fe, Co and Ni have spin, and no charge density wave is looked for, though a contact's free top layer can relax into one. The sheet can shift one thin slab's work function by up to about 0.3 eV.", "caution": "Some of these results are doubtful; see the notes after them.", "definitions": "The electron barrier is the sheet's conduction edge less the Fermi level, and the hole barrier the Fermi level less its valence edge. The spacing is between the two facing planes of atoms. The work of separation parts the two without letting either relax.", "free_sheet": {"structure": "pentagonal", "lattice_A": [5.642, 5.847], "ionisation_energy_eV": 5.971, "electron_affinity_eV": 3.726}, "values": {"electron_barrier_eV": 1.051, "hole_barrier_eV": 1.194, "work_function_of_slab_underside_eV": 4.987, "vacuum_level_change_on_adding_sheet_eV": 0.309, "rigid_work_of_separation_J_per_m2": 5.561, "spacing_between_outer_planes_A": 2.038}, "cells": [{"contact_thickness": "4 planes", "contact_strains": [0.0349, -0.0425], "area_A2": 98.95, "weight": 0.5, "values": {"electron_barrier_eV": 1.049, "hole_barrier_eV": 1.196, "work_function_of_slab_underside_eV": 4.976, "vacuum_level_change_on_adding_sheet_eV": 0.324, "rigid_work_of_separation_J_per_m2": 5.544, "spacing_between_outer_planes_A": 2.037}, "largest_force_eV_per_A": 0.028, "structure_from_learned_potential": {"cell_A": [[5.642, 5.847, 0.0], [-11.283, 5.847, 0.0], [0.0, 0.0, 25.876]], "symbols": ["Se", "Se", "Pd", "Pd", "Se", "Se", "Se", "Se", "Pd", "Pd", "Se", "Se", "Se", "Se", "Pd", "Pd", "Se", "Se", "Ta", "Ta", "Ta", "Ta", "Ta", "Ta", "Ta", "Ta", "Ta", "Ta", "Ta", "Ta", "Ta", "Ta", "Ta", "Ta", "Ta", "Ta", "Ta", "Ta", "Ta", "Ta", "Ta", "Ta", "Ta", "Ta", "Ta", "Ta", "Ta", "Ta", "Ta", "Ta", "Ta", "Ta", "Ta", "Ta", "Ta", "Ta", "Ta", "Ta", "Ta", "Ta", "Ta", "Ta", "Ta", "Ta", "Ta", "Ta", "Ta", "Ta", "Ta", "Ta"], "positions_A": [[-7.974, 13.448, 18.325], [-6.556, 18.475, 18.876], [-7.107, 14.729, 16.245], [-3.121, 18.219, 16.191], [-5.176, 19.728, 15.893], [-5.115, 16.425, 15.91], [-1.502, 8.993, 18.522], [-0.072, 12.008, 18.597], [0.31, 10.042, 17.294], [3.292, 13.069, 16.907], [1.35, 14.316, 16.109], [2.499, 10.805, 16.181], [-2.243, 14.679, 16.142], [-1.114, 17.33, 18.664], [-0.863, 16.682, 16.262], [5.109, 18.542, 16.247], [0.41, 18.886, 15.954], [3.118, 17.055, 15.972], [-3.49, 9.877, 13.978], [-1.329, 8.092, 13.947], [0.838, 6.333, 13.923], [2.972, 4.537, 14.054], [-6.107, 8.596, 14.015], [-3.881, 6.744, 14.124], [-1.643, 4.942, 14.014], [0.44, 3.098, 13.958], [-8.632, 7.189, 14.113], [-6.47, 5.391, 13.922], [-4.285, 3.666, 14.002], [-2.17, 1.786, 13.928], [-0.022, -0.033, 13.834], [-8.896, 5.622, 11.653], [-6.726, 3.823, 11.653], [1.085, 7.87, 11.653], [3.255, 6.071, 11.653], [-5.858, 10.119, 11.653], [-3.689, 8.32, 11.653], [-1.519, 6.521, 11.653], [0.651, 4.722, 11.653], [2.821, 2.923, 11.653], [-6.292, 6.971, 11.653], [-4.123, 5.172, 11.653], [-1.953, 3.373, 11.653], [0.217, 1.574, 11.653], [-8.679, 7.196, 9.247], [-6.51, 5.397, 9.247], [-4.34, 3.598, 9.247], [-2.17, 1.799, 9.247], [0.0, 0.0, 9.247], [-3.472, 9.894, 9.247], [-1.302, 8.095, 9.247], [0.868, 6.296, 9.247], [3.038, 4.497, 9.247], [-6.076, 8.545, 9.247], [-3.906, 6.746, 9.247], [-1.736, 4.947, 9.247], [0.434, 3.148, 9.247], [2.821, 2.923, 7.0], [-6.292, 6.971, 7.0], [-4.123, 5.172, 7.0], [-1.953, 3.373, 7.0], [0.217, 1.574, 7.0], [-8.896, 5.622, 7.0], [-6.726, 3.823, 7.0], [1.085, 7.87, 7.0], [3.255, 6.071, 7.0], [-5.858, 10.119, 7.0], [-3.689, 8.32, 7.0], [-1.519, 6.521, 7.0], [0.651, 4.722, 7.0]]}, "structure_after_dft": {"cell_A": [[5.642, 5.847, 0.0], [-11.283, 5.847, 0.0], [0.0, 0.0, 25.876]], "symbols": ["Se", "Se", "Pd", "Pd", "Se", "Se", "Se", "Se", "Pd", "Pd", "Se", "Se", "Se", "Se", "Pd", "Pd", "Se", "Se", "Ta", "Ta", "Ta", "Ta", "Ta", "Ta", "Ta", "Ta", "Ta", "Ta", "Ta", "Ta", "Ta", "Ta", "Ta", "Ta", "Ta", "Ta", "Ta", "Ta", "Ta", "Ta", "Ta", "Ta", "Ta", "Ta", "Ta", "Ta", "Ta", "Ta", "Ta", "Ta", "Ta", "Ta", "Ta", "Ta", "Ta", "Ta", "Ta", "Ta", "Ta", "Ta", "Ta", "Ta", "Ta", "Ta", "Ta", "Ta", "Ta", "Ta", "Ta", "Ta"], "positions_A": [[-8.045, 13.448, 18.365], [-7.238, 18.909, 18.731], [-7.413, 14.78, 16.181], [-3.07, 18.115, 16.264], [-5.003, 19.737, 16.09], [-4.989, 16.377, 15.954], [-2.132, 9.45, 18.72], [-0.223, 10.827, 18.256], [-1.21, 9.78, 16.085], [4.075, 12.633, 16.195], [1.379, 14.153, 16.068], [2.302, 10.896, 16.19], [-2.157, 14.602, 16.184], [-1.191, 17.336, 18.714], [-0.83, 16.656, 16.303], [5.035, 18.376, 16.249], [0.093, 19.003, 15.981], [2.516, 17.27, 15.982], [-3.492, 9.831, 14.031], [-1.323, 8.127, 13.929], [0.824, 6.359, 13.999], [2.973, 4.52, 14.087], [-6.086, 8.586, 14.064], [-3.89, 6.697, 14.105], [-1.673, 4.947, 14.014], [0.4, 3.112, 13.964], [-8.636, 7.26, 14.049], [-6.517, 5.416, 13.932], [-4.307, 3.654, 14.072], [-2.178, 1.734, 13.958], [0.029, -0.054, 13.895], [-8.896, 5.622, 11.656], [-6.726, 3.823, 11.656], [1.085, 7.87, 11.656], [3.255, 6.071, 11.656], [-5.858, 10.119, 11.656], [-3.689, 8.32, 11.656], [-1.519, 6.521, 11.656], [0.651, 4.722, 11.656], [2.821, 2.923, 11.656], [-6.292, 6.971, 11.656], [-4.123, 5.172, 11.656], [-1.953, 3.373, 11.656], [0.217, 1.574, 11.656], [-8.679, 7.196, 9.317], [-6.51, 5.397, 9.317], [-4.34, 3.598, 9.317], [-2.17, 1.799, 9.317], [0.0, 0.0, 9.317], [-3.472, 9.894, 9.317], [-1.302, 8.095, 9.317], [0.868, 6.296, 9.317], [3.038, 4.497, 9.317], [-6.076, 8.545, 9.317], [-3.906, 6.746, 9.317], [-1.736, 4.947, 9.317], [0.434, 3.148, 9.317], [2.821, 2.923, 7.052], [-6.292, 6.971, 7.052], [-4.123, 5.172, 7.052], [-1.953, 3.373, 7.052], [0.217, 1.574, 7.052], [-8.896, 5.622, 7.052], [-6.726, 3.823, 7.052], [1.085, 7.87, 7.052], [3.255, 6.071, 7.052], [-5.858, 10.119, 7.052], [-3.689, 8.32, 7.052], [-1.519, 6.521, 7.052], [0.651, 4.722, 7.052]]}}, {"contact_thickness": "5 planes", "contact_strains": [0.0349, -0.0425], "area_A2": 98.95, "weight": 0.5, "values": {"electron_barrier_eV": 1.053, "hole_barrier_eV": 1.192, "work_function_of_slab_underside_eV": 4.998, "vacuum_level_change_on_adding_sheet_eV": 0.295, "rigid_work_of_separation_J_per_m2": 5.578, "spacing_between_outer_planes_A": 2.04}, "largest_force_eV_per_A": 0.039, "structure_from_learned_potential": {"cell_A": [[5.642, 5.847, 0.0], [-11.283, 5.847, 0.0], [0.0, 0.0, 28.266]], "symbols": ["Se", "Se", "Pd", "Pd", "Se", "Se", "Se", "Se", "Pd", "Pd", "Se", "Se", "Se", "Se", "Pd", "Pd", "Se", "Se", "Ta", "Ta", "Ta", "Ta", "Ta", "Ta", "Ta", "Ta", "Ta", "Ta", "Ta", "Ta", "Ta", "Ta", "Ta", "Ta", "Ta", "Ta", "Ta", "Ta", "Ta", "Ta", "Ta", "Ta", "Ta", "Ta", "Ta", "Ta", "Ta", "Ta", "Ta", "Ta", "Ta", "Ta", "Ta", "Ta", "Ta", "Ta", "Ta", "Ta", "Ta", "Ta", "Ta", "Ta", "Ta", "Ta", "Ta", "Ta", "Ta", "Ta", "Ta", "Ta", "Ta", "Ta", "Ta", "Ta", "Ta", "Ta", "Ta", "Ta", "Ta", "Ta", "Ta", "Ta", "Ta"], "positions_A": [[-7.986, 13.492, 20.69], [-6.58, 18.525, 21.266], [-7.105, 14.738, 18.609], [-3.12, 18.232, 18.56], [-5.184, 19.731, 18.262], [-5.094, 16.425, 18.275], [-1.511, 9.043, 20.881], [-0.075, 12.018, 20.959], [0.312, 10.062, 19.642], [3.294, 13.086, 19.28], [1.347, 14.31, 18.471], [2.513, 10.815, 18.556], [-2.244, 14.669, 18.509], [-1.172, 17.342, 21.027], [-0.869, 16.681, 18.631], [5.1, 18.546, 18.607], [0.401, 18.888, 18.322], [3.113, 17.055, 18.337], [-3.491, 9.875, 16.348], [-1.329, 8.093, 16.308], [0.839, 6.333, 16.289], [2.971, 4.535, 16.422], [-6.105, 8.594, 16.375], [-3.878, 6.741, 16.488], [-1.643, 4.94, 16.38], [0.438, 3.098, 16.322], [-8.634, 7.19, 16.477], [-6.471, 5.39, 16.284], [-4.284, 3.665, 16.374], [-2.171, 1.786, 16.293], [-0.023, -0.035, 16.201], [-8.896, 5.622, 14.022], [-6.726, 3.823, 14.022], [1.085, 7.87, 14.022], [3.255, 6.071, 14.022], [-5.858, 10.119, 14.022], [-3.689, 8.32, 14.022], [-1.519, 6.521, 14.022], [0.651, 4.722, 14.022], [2.821, 2.923, 14.022], [-6.292, 6.971, 14.022], [-4.123, 5.172, 14.022], [-1.953, 3.373, 14.022], [0.217, 1.574, 14.022], [-8.679, 7.196, 11.64], [-6.51, 5.397, 11.64], [-4.34, 3.598, 11.64], [-2.17, 1.799, 11.64], [0.0, 0.0, 11.64], [-3.472, 9.894, 11.64], [-1.302, 8.095, 11.64], [0.868, 6.296, 11.64], [3.038, 4.497, 11.64], [-6.076, 8.545, 11.64], [-3.906, 6.746, 11.64], [-1.736, 4.947, 11.64], [0.434, 3.148, 11.64], [2.821, 2.923, 9.24], [-6.292, 6.971, 9.24], [-4.123, 5.172, 9.24], [-1.953, 3.373, 9.24], [0.217, 1.574, 9.24], [-8.896, 5.622, 9.24], [-6.726, 3.823, 9.24], [1.085, 7.87, 9.24], [3.255, 6.071, 9.24], [-5.858, 10.119, 9.24], [-3.689, 8.32, 9.24], [-1.519, 6.521, 9.24], [0.651, 4.722, 9.24], [3.038, 4.497, 7.0], [-6.076, 8.545, 7.0], [-3.906, 6.746, 7.0], [-1.736, 4.947, 7.0], [0.434, 3.148, 7.0], [-8.679, 7.196, 7.0], [-6.51, 5.397, 7.0], [-4.34, 3.598, 7.0], [-2.17, 1.799, 7.0], [0.0, 0.0, 7.0], [-3.472, 9.894, 7.0], [-1.302, 8.095, 7.0], [0.868, 6.296, 7.0]]}, "structure_after_dft": {"cell_A": [[5.642, 5.847, 0.0], [-11.283, 5.847, 0.0], [0.0, 0.0, 28.266]], "symbols": ["Se", "Se", "Pd", "Pd", "Se", "Se", "Se", "Se", "Pd", "Pd", "Se", "Se", "Se", "Se", "Pd", "Pd", "Se", "Se", "Ta", "Ta", "Ta", "Ta", "Ta", "Ta", "Ta", "Ta", "Ta", "Ta", "Ta", "Ta", "Ta", "Ta", "Ta", "Ta", "Ta", "Ta", "Ta", "Ta", "Ta", "Ta", "Ta", "Ta", "Ta", "Ta", "Ta", "Ta", "Ta", "Ta", "Ta", "Ta", "Ta", "Ta", "Ta", "Ta", "Ta", "Ta", "Ta", "Ta", "Ta", "Ta", "Ta", "Ta", "Ta", "Ta", "Ta", "Ta", "Ta", "Ta", "Ta", "Ta", "Ta", "Ta", "Ta", "Ta", "Ta", "Ta", "Ta", "Ta", "Ta", "Ta", "Ta", "Ta", "Ta"], "positions_A": [[-8.063, 13.446, 20.724], [-7.251, 18.921, 21.086], [-7.422, 14.789, 18.547], [-3.075, 18.117, 18.62], [-5.008, 19.741, 18.448], [-5.009, 16.379, 18.315], [-2.14, 9.463, 21.098], [-0.237, 10.838, 20.611], [-1.227, 9.776, 18.451], [4.068, 12.643, 18.554], [1.364, 14.149, 18.422], [2.302, 10.898, 18.553], [-2.178, 14.6, 18.529], [-1.207, 17.336, 21.071], [-0.843, 16.652, 18.66], [5.015, 18.375, 18.605], [0.077, 19.006, 18.341], [2.501, 17.265, 18.342], [-3.501, 9.831, 16.385], [-1.321, 8.129, 16.283], [0.82, 6.358, 16.359], [2.968, 4.524, 16.438], [-6.093, 8.586, 16.418], [-3.891, 6.698, 16.462], [-1.679, 4.951, 16.371], [0.399, 3.115, 16.323], [-8.64, 7.25, 16.404], [-6.516, 5.409, 16.291], [-4.304, 3.655, 16.43], [-2.176, 1.737, 16.315], [0.026, -0.049, 16.255], [-8.896, 5.622, 14.01], [-6.726, 3.823, 14.01], [1.085, 7.87, 14.01], [3.255, 6.071, 14.01], [-5.858, 10.119, 14.01], [-3.689, 8.32, 14.01], [-1.519, 6.521, 14.01], [0.651, 4.722, 14.01], [2.821, 2.923, 14.01], [-6.292, 6.971, 14.01], [-4.123, 5.172, 14.01], [-1.953, 3.373, 14.01], [0.217, 1.574, 14.01], [-8.679, 7.196, 11.673], [-6.51, 5.397, 11.673], [-4.34, 3.598, 11.673], [-2.17, 1.799, 11.673], [0.0, 0.0, 11.673], [-3.472, 9.894, 11.673], [-1.302, 8.095, 11.673], [0.868, 6.296, 11.673], [3.038, 4.497, 11.673], [-6.076, 8.545, 11.673], [-3.906, 6.746, 11.673], [-1.736, 4.947, 11.673], [0.434, 3.148, 11.673], [2.821, 2.923, 9.32], [-6.292, 6.971, 9.32], [-4.123, 5.172, 9.32], [-1.953, 3.373, 9.32], [0.217, 1.574, 9.32], [-8.896, 5.622, 9.32], [-6.726, 3.823, 9.32], [1.085, 7.87, 9.32], [3.255, 6.071, 9.32], [-5.858, 10.119, 9.32], [-3.689, 8.32, 9.32], [-1.519, 6.521, 9.32], [0.651, 4.722, 9.32], [3.038, 4.497, 7.058], [-6.076, 8.545, 7.058], [-3.906, 6.746, 7.058], [-1.736, 4.947, 7.058], [0.434, 3.148, 7.058], [-8.679, 7.196, 7.058], [-6.51, 5.397, 7.058], [-4.34, 3.598, 7.058], [-2.17, 1.799, 7.058], [0.0, 0.0, 7.058], [-3.472, 9.894, 7.058], [-1.302, 8.095, 7.058], [0.868, 6.296, 7.058]]}}], "notes_on_the_results": {"notes": ["a bond in the sheet has changed by over 10%, so the barriers only say where the free sheet's edges would lie"]}, "run_times": ["starting structure from the learned potential PET-MAD, 2 runs (70 to 83 atoms): 98 to 112 s each on 16 vCPUs (Intel Xeon).", "r²SCAN+rVV10 relaxation in our DFT code, 4 runs (70 to 83 atoms): 2,114 to 4,862 s each on 16 vCPUs (AMD EPYC, Intel Xeon).", "r²SCAN+rVV10 single point in our DFT code, 2 runs (70 to 83 atoms): 175 to 227 s each on 60 vCPUs (AMD EPYC, Intel Xeon).", "r²SCAN+rVV10 single points on the whole and its two parts in our DFT code, 2 runs (70 to 83 atoms): 153 to 286 s each on 16 vCPUs (AMD EPYC)."]}